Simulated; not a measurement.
{"formula": "La5Si3N9", "space_group": "Cmce", "property": "relaxed structure and formation energy", "method": {"name": "r²SCAN", "program": "dft", "known_error": "On compounds other than oxides and halides in our tests, it missed measured formation enthalpies by 0.06 eV per atom and volumes by 1.6% on average. Its competing phases and elements may have used any of our builds. Put on one zero, their energies agreed within 0.13 meV per atom in nine of ten, but about one magnetic run in fifty ended in another state."}, "notes": ["A learned potential took the relaxation's first steps, and DFT finished it. No distortion of lower symmetry was looked for, except any that an order of spins or orbitals brings, so the crystal may be unstable against one.", "The hull is built from a list of measured and predicted phases of these elements, in the same method. Most of those were relaxed by a learned potential and then loosely by DFT, which in a few left the potential's cell as it was.", "A label such as La1 counts that element's sites, in the structure's order.", "The formation energy is relative to double hcp La, diamond Si and N₂ molecules.", "Our list of phases has no other structure of this formula, so none was compared.", "The gap in r²SCAN is typically 20 to 30% too narrow, by our tests."], "structure": {"cell": {"a": 10.677, "b": 11.435, "c": 16.032}, "sites": [["La", "8d", 0.2068, 0, 0], ["La", "8f", 0, 0.0038, 0.3863], ["La", "8f", 0, 0.0179, 0.8378], ["La", "16g", 0.2106, 0.2436, 0.6305], ["Si", "8e", 0.25, 0.0357, 0.25], ["Si", "8f", 0, 0.2223, 0.2737], ["Si", "8f", 0, 0.2381, 0.4824], ["N", "8f", 0, 0.1365, 0.0444], ["N", "8f", 0, 0.1626, 0.7056], ["N", "8f", 0, 0.2299, 0.8757], ["N", "16g", 0.1246, 0.1304, 0.2575], ["N", "16g", 0.1312, 0.1471, 0.4996], ["N", "16g", 0.2382, 0.0354, 0.8453]], "relaxed_in": "r²SCAN", "before_relaxation": {"source": "a calculated one from the Materials Project", "space_group": "Cmce", "cell": {"a": 10.671, "b": 11.428, "c": 16.02}, "sites": [["La", "8d", 0.2067, 0, 0], ["La", "8f", 0, 0.0032, 0.3864], ["La", "8f", 0, 0.0183, 0.8378], ["La", "16g", 0.2106, 0.2439, 0.6305], ["Si", "8e", 0.25, 0.0353, 0.25], ["Si", "8f", 0, 0.2219, 0.2738], ["Si", "8f", 0, 0.238, 0.4824], ["N", "8f", 0, 0.1364, 0.0444], ["N", "8f", 0, 0.1628, 0.7055], ["N", "8f", 0, 0.2299, 0.8757], ["N", "16g", 0.1246, 0.13, 0.2576], ["N", "16g", 0.1312, 0.1469, 0.4997], ["N", "16g", 0.238, 0.0359, 0.8453]]}}, "values": {"formation_energy_eV_per_atom": -1.586, "energy_above_hull_meV_per_atom": 0, "cohesive_energy_eV_per_atom": 6.1, "band_gap_eV": 2.29, "gap_is_direct": true, "least_direct_gap_eV": 2.29, "density_g_per_cm3": 6.14, "volume_Å3_per_atom": 14.39, "magnetic_order": "none", "dimensions_of_bonding": 3, "is_polar": false, "nearest_neighbours_Å": {"Si–N": 1.71, "La–N": 2.41}, "neighbours": {"La1": "6 N (2 at 2.41, 2 at 2.54 and 2 at 2.80 Å) and 8 La at 3.42 to 3.62 Å [LaN₆ octahedron, uneven bonds, angles 76 to 105°]", "La2": "10 N (1 at 2.41 and 9 at 2.82 to 3.05 Å), 2 Si at 3.08 and 3.09 Å and 6 La (1 at 3.60, 4 at 3.62 and 1 at 3.65 Å) [3 more Si at 3.47 to 3.48 Å]", "La3": "7 N at 2.50 to 2.69 Å, 5 Si at 3.08 to 3.63 Å and 5 La (2 at 3.42, 1 at 3.60 and 2 at 3.89 Å) [distorted LaN₇ pentagonal bipyramid; 1 more N at 3.58 Å]", "La4": "9 N at 2.47 to 3.37 Å, 5 Si at 3.20 to 3.59 Å and 5 La at 3.59 to 3.92 Å [1 more Si at 3.75 Å]", "Si1": "4 N (2 at 1.73 and 2 at 1.74 Å) and 4 La (2 at 3.08 and 2 at 3.20 Å) [SiN₄ tetrahedron, angles 102 to 124°]", "Si2": "4 N (3 at 1.71 and 1 at 1.72 Å) and 5 La at 3.08 to 3.28 Å [SiN₄ tetrahedron, angles 102 to 112°]", "Si3": "4 N (2 at 1.75 and 2 at 1.77 Å) and 3 La (1 at 3.09 and 2 at 3.27 Å) [SiN₄ tetrahedron, angles 105 to 113°]", "N1 and N5": "1 Si at 1.75 to 1.77 Å and 5 La at 2.41 to 2.97 Å", "N2": "1 Si at 1.71 Å and 4 La (1 at 2.41, 1 at 2.69 and 2 at 2.71 Å)", "N3": "2 Si at 1.72 and 1.75 Å (149° apart) and 4 La (1 at 2.50, 1 at 3.05 and 2 at 3.10 Å)", "N4": "2 Si at 1.71 and 1.73 Å (175° apart) and 4 La at 2.64 to 2.90 Å", "N6": "1 Si at 1.74 Å and 4 La (3 at 2.47 to 2.55 and 1 at 2.91 Å)"}, "shortest_distances_of_other_pairs_Å": {"Si–Si": 3.35}, "lowest_mixture_of_other_formulas": [{"formula": "La3Si6N11", "space_group": "P4bm", "share_of_atoms": 0.588, "formation_energy_eV_per_atom": -1.529, "structure_is_from": "the Materials Project"}, {"formula": "LaN", "space_group": "I4mm", "share_of_atoms": 0.412, "formation_energy_eV_per_atom": -1.531, "structure_is_from": "our own calculations"}], "energy_above_that_mixture_meV_per_atom": -56}, "notes_on_the_results": {"notes": ["Through its 6 to 10 N, each La shares faces with 3 to 8 La and 0 to 2 Si, edges with 0 to 5 La and 0 to 4 Si, and corners with 2 to 9 La and 1 to 6 Si. Through its 4 N, Si1 shares faces with 2 La, edges with 4 La, and corners with 4 La and 2 Si (Si–N–Si 175°). Through its 4 N, Si2 shares a face with 1 La, edges with 6 La, and corners with 1 La and 3 Si (Si–N–Si 149 to 175°). Through its 4 N, Si3 shares a face with 1 La, edges with 5 La, and corners with 6 La and 1 Si (Si–N–Si 149°).", "The LaN in the mixture lies 12 meV per atom below a measured form, which is in space group Fm-3m (COD 1537959).", "The relaxed crystal is itself among the listed phases, one from the Materials Project, and the Materials Project or the COD lists a sample in its space group.", "No moments survive from a start with parallel spins.", "The band gap is direct, at the zone-boundary point k = (0, 1, 0). Here k is in the reciprocal axes of the conventional cell."]}, "run_times": {"relaxation_and_ground_state": ["The learned potential PET-MAD, first guess at the structure, which DFT may not use (68 atoms): 18 s on 4 vCPUs (AMD EPYC).", "r²SCAN single point, 2 runs (68 atoms): 3.1 min (16 k-points, spin-polarised) and 3.6 min (48 k-points) on 4 vCPUs (Intel Xeon Platinum 8259CL).", "r²SCAN relaxation (68 atoms, 16 k-points, 7 steps): 50 s on 16 vCPUs (Intel Xeon).", "r²SCAN single point with band energies (68 atoms, 16 k-points, bands at 46 k-points): 65 s on 16 vCPUs (Intel Xeon).", "r²SCAN single point with band energies (68 atoms, 16 k-points, bands at 5 k-points): 43 s on 4 vCPUs (Intel Xeon 6975P-C).", "Together these used 61 vCPU-minutes."]}}